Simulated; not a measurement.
{"formula": "CsLi2(OH)3", "space_group": "P2_1/m", "property": "relaxed structure and formation energy", "method": {"name": "r²SCAN", "program": "dft", "known_error": "On oxides and halides in our tests, it missed measured formation enthalpies by 0.07 eV per atom and volumes by 1% on average. Its competing phases and elements may have used any of our builds. Put on one zero, their energies agreed within 0.13 meV per atom in nine of ten, but about one magnetic run in fifty ended in another state."}, "notes": ["A learned potential took the relaxation's first steps, and DFT finished it. No distortion of lower symmetry was looked for, except any that an order of spins or orbitals brings, so the crystal may be unstable against one.", "The hull is built from a list of measured and predicted phases of these elements, in the same method. Most of those were relaxed by a learned potential and then loosely by DFT, which in a few left the potential's cell as it was.", "The formation energy leaves out zero-point energy, which matters with so much hydrogen.", "A label such as O1 counts that element's sites, in the structure's order.", "The formation energy is relative to bcc Cs, bcc Li, O₂ molecules and H₂ molecules.", "The gap in r²SCAN is typically 20 to 30% too narrow, by our tests."], "caution": "Some of these results are doubtful; see the notes after them.", "values": {"formation_energy_eV_per_atom": -1.585, "energy_above_hull_meV_per_atom": 0, "cohesive_energy_eV_per_atom": 3.74, "band_gap_eV": 5.12, "gap_is_direct": true, "least_direct_gap_eV": 5.12, "density_g_per_cm3": 3.22, "volume_Å3_per_atom": 11.34, "magnetic_order": "none", "dimensions_of_bonding": 3, "is_polar": false, "nearest_neighbours_Å": {"O–H": 0.96, "Li–O": 1.93, "Cs–O": 3.03}, "neighbours": {"Cs": "10 O at 3.03 to 3.50 Å [1 more O at 3.60 Å]", "Li": "4 O (2 at 1.93, 1 at 2.01 and 1 at 2.06 Å) [LiO₄, with angles of 95 to 129°]", "O1 and O3": "1 H at 0.96 to 0.97 Å, 2 Li at 1.93 Å (Li–O–Li 85 to 88°) and 4 Cs at 3.03 to 3.34 Å", "O2": "1 H at 0.96 Å, 4 Li (2 at 2.01 and 2 at 2.06 Å) and 2 Cs at 3.50 Å", "H1": "1 O at 0.97 Å, facing 1 O at 2.15 Å (O–H···O 171°)", "H2 and H3": "1 O at 0.96 Å, facing 1 O at 2.58 to 2.68 Å (O–H···O 160 to 176°)"}, "shortest_distances_of_other_pairs_Å": {"Li–Li": 2.57, "Cs–Li": 3.37}, "lowest_mixture_of_other_formulas": [{"formula": "LiOH", "space_group": "P4_2/mbc", "share_of_atoms": 0.667, "formation_energy_eV_per_atom": -1.644, "structure_is_from": "our own calculations"}, {"formula": "CsOH", "space_group": "Cmc2_1", "share_of_atoms": 0.333, "formation_energy_eV_per_atom": -1.405, "structure_is_from": "the Materials Project"}], "energy_above_that_mixture_meV_per_atom": -21}, "structure": {"cell": {"a": 6.321, "b": 5.291, "c": 6.354, "beta": 106.16}, "sites": [["Cs", "2e", 0.1563, 0.25, 0.2747], ["Li", "4f", 0.3497, 0.0035, 0.8156], ["O", "2e", 0.1182, 0.25, 0.7881], ["O", "2e", 0.5977, 0.25, 0.9295], ["O", "2e", 0.6838, 0.25, 0.4093], ["H", "2e", -0.0066, 0.25, 0.6592], ["H", "2e", 0.6219, 0.25, 0.5312], ["H", "2e", 0.7307, 0.25, 0.8842]], "relaxed_in": "r²SCAN", "before_relaxation": {"source": "a calculated one from the Materials Project", "space_group": "P2_1/m", "cell": {"a": 6.352, "b": 5.422, "c": 6.406, "beta": 102.28}, "sites": [["Cs", "2e", 0.1549, 0.25, 0.2728], ["Li", "4f", 0.3518, 0.0027, 0.8185], ["O", "2e", 0.1191, 0.25, 0.7969], ["O", "2e", 0.5928, 0.25, 0.9272], ["O", "2e", 0.684, 0.25, 0.4064], ["H", "2e", 0.0043, 0.25, 0.6688], ["H", "2e", 0.6148, 0.25, 0.528], ["H", "2e", 0.7238, 0.25, 0.8714]]}}, "measured": ["Measured at an unlisted temperature: a = 6.519 Å, b = 5.271 Å, c = 6.401 Å and β = 107.02° (Jacobs et al., Zeitschrift für anorganische und allgemeine Chemie 555, 43, 1987; COD 1538561). The relaxed volume is 3.0% smaller. In the measured cell, the relaxed fractional coordinates put every atom but H within 0.05 Å of its measured place, and every H within 0.32 Å. A measured place of H is often rough, above all where it was found with X-rays, which hardly see H and put it too near the atom that it is bonded to."], "notes_on_the_results": {"notes": ["Through its 4 O, Li shares edges with 3 Li, and corners with 2 Li (Li–O–Li 130°). That count leaves out Cs.", "Learned potentials relaxed some other structures of this formula and put them higher, and DFT didn't calculate them, so one may still be lower.", "The relaxed crystal is itself among the listed phases, one from the Materials Project, and the Materials Project or the COD lists a sample in its space group.", "No moments survive from a start with parallel spins.", "The band gap is direct, at Γ."]}, "run_times": {"relaxation_and_ground_state": ["r²SCAN single point, 2 runs (18 atoms): 14 s (54 k-points, spin-polarised) and 18 s (200 k-points) on 4 vCPUs (Intel Xeon 6975P-C).", "r²SCAN relaxation (18 atoms, 54 k-points, 7 steps): 7 s on 16 vCPUs (AMD EPYC).", "r²SCAN single point with band energies (18 atoms, 54 k-points, bands at 111 k-points): 9 s on 4 vCPUs (AMD EPYC 9R45).", "r²SCAN single point with band energies (18 atoms, 54 k-points, bands at 5 k-points): 4 s on 16 vCPUs (Intel Xeon).", "Together these used 5.7 vCPU-minutes."]}}